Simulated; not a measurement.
{"material": "amorphous SiO₂/largely crystalline HfO₂ with an oxide layer of 75% Be and 25% Y", "family": "dipole layers between amorphous silica and largely crystalline hafnia", "design": {"dopant": "Be", "codopant": "Y", "share": 25}, "added_cations_1e14_per_cm2": {"Be": 5.44, "Y": 1.81}, "method": "Learned potentials made this structure. NEP89 quenched the two films, and PET-MAD relaxed them, and then, with every mass set to 25 u, melted the middle of the stack at 5000 K, held it at 3200 K for 4.5 ps, cooled it to 1400 K in 9 ps and then to 100 K, and relaxed it. r²SCAN at 500 eV (PAW, Γ point, dipole correction) then relaxed it for up to 12 steps, towards 0.12 eV/Å. Atoms tagged 0 stayed where the potentials put them, and those tagged 2 moved as one body. The undoped stacks' and crystalline oxides' values were calculated beforehand in the DFT code, with the same PAW files. A threshold shift is the vacuum step of a blank, which is the same stack with a layer of HfO₂, less this stack's.", "check_against_measurements": "This method missed its check: for six elements, differences between mean shifts were 0.32 V off, where 0.25 was allowed and predicting no change gives 0.44. That supports a large change's direction, and not its size. The other quantities are unchecked. No measured shift was compared for Be. Measured with Y alone, in other stacks: −0.14 V for 0.1 nm of its oxide, and −0.22 V for 0.7 nm (Zheng et al., IEEE Transactions on Electron Devices, 2022).", "limits": "There is no silicon channel, gate metal or fixed charge, and the layer was put at the interface by hand. The potentials have no explicit long-range electrostatics. PET-MAD's energies favour large dipoles more than r²SCAN's do, so it probably exaggerates differences between layers. The slab's free faces can set its gap. The melt's height is fixed by an assumed volume for each oxide, which the added thickness mostly repeats.", "note": "This is one small glass. Its step scatters from glass to glass by 0.6 to 1.2 V, depending on the layer, so only the mean of many is a prediction. A state's shares are as the DFT code divides it among the atoms, and another division would give other shares.", "zero_of_the_shifts": "The blank only adds HfO₂ to HfO₂, which should shift nothing, yet its vacuum step lies 0.26 ± 0.05 V from that of the stack with no layer, for an unknown cause. So the zero of these shifts is unsure by about that much, and those from the blank were mostly more negative than the measured ones. This layer's mean shift is negative from the blank and positive from the stack with no layer, so the calculation doesn't show which way it moves a threshold.", "threshold_shift_of_all_cells_V": {"mean": -0.084, "standard_error": 0.073, "cells": 128, "mean_from_the_stack_with_no_layer": 0.18}, "r2SCAN": {"vacuum_step_hafnia_less_silica_eV": -0.826, "slab_gap_eV": 4.402, "highest_filled_state_shares": {"O": 0.95, "Si": 0.0, "Hf": 0.05, "Be": 0.0, "Y": 0.0}, "lowest_empty_state_shares": {"O": 0.4, "Si": 0.0, "Hf": 0.6, "Be": 0.0, "Y": 0.0}, "threshold_shift_V": -0.463, "largest_force_left_eV_per_angstrom": 0.082, "dopants": {"Be": {"effective_coordination_number": 3.1, "oxygen_bond_angstrom": 1.567, "share_of_its_oxygens_on_Si": 0.53, "share_of_its_oxygens_on_Hf": 0.65}, "Y": {"effective_coordination_number": 4.65, "oxygen_bond_angstrom": 2.226, "share_of_its_oxygens_on_Si": 0.4, "share_of_its_oxygens_on_Hf": 0.8}}, "Si_O_Si_bridges": 40, "oxygens_on_one_Si": 16, "O_O_bonds": 0}, "structure_from_the_learned_potentials": {"cell_angstrom": [10.5, 10.5, 28.0], "elements": "O O O Si O Si Si Si Si O O O Si O O Si O O Si O Si O O Si O Si O Si O Si O O O O O Si O O Si O Si O O O O O O Si O O O O O O O Si O Si Si Si Si O Si O O O O O Si O O O O Hf O Hf Hf O O O O O O O O O Hf Hf O O O Hf O Hf O O O O Hf O Hf O O O Hf O Hf Hf O O O O Hf Hf Hf O Hf Hf O Hf O O O Hf Hf Hf O O O Hf O Hf O O O O O O O O Hf O O O O O O Be O O O Be Be O Be Be Y O Y Be O", "tags": "10100111100101111100001100001000111111010101001000010001111010110101010022122122122221112121112222212211211121221221111211112212122111212111122211111111111111111", "positions_angstrom": [[2.781, 5.178, 10.206], [8.64, 5.703, 7.585], [2.056, 9.745, 9.192], [5.654, 4.928, 6.775], [6.681, 10.021, 8.885], [5.83, 0.919, 9.204], [9.59, 3.551, 10.85], [2.516, 6.309, 11.342], [1.524, 4.744, 9.261], [6.353, 4.644, 8.222], [8.553, 8.902, 7.467], [9.196, 10.085, 9.806], [1.719, 0.686, 8.566], [7.771, 0.309, 11.972], [8.471, 6.646, 12.018], [3.474, 10.276, 16.074], [4.327, 0.647, 9.915], [10.266, 10.2, 12.279], [2.967, 1.622, 5.997], [2.766, 3.223, 5.686], [8.082, 9.222, 8.964], [2.188, 3.916, 8.055], [7.888, 7.78, 9.691], [9.858, 9.861, 13.956], [8.873, 7.211, 5.438], [7.969, 4.474, 8.432], [9.904, 9.843, 5.426], [2.728, 4.519, 6.64], [9.425, 4.217, 12.36], [0.227, 0.651, 5.967], [0.451, 7.987, 6.808], [4.494, 1.259, 5.504], [6.974, 4.997, 13.547], [0.978, 9.281, 14.037], [8.45, 4.254, 9.946], [2.802, 8.353, 9.409], [1.824, 1.616, 9.884], [6.403, 5.695, 10.684], [8.563, 2.838, 6.044], [2.472, 0.56, 12.174], [8.208, 5.837, 6.014], [6.485, 1.921, 10.283], [2.876, 1.287, 7.591], [3.688, 2.618, 11.59], [8.455, 3.114, 7.658], [5.592, 3.574, 5.91], [1.373, 5.814, 12.318], [9.53, 8.482, 6.254], [0.432, 0.506, 7.583], [6.58, 5.996, 5.967], [1.726, 0.815, 5.305], [1.956, 7.657, 10.63], [4.114, 5.325, 6.901], [0.811, 6.047, 8.594], [7.326, 1.817, 5.629], [7.267, 6.999, 10.968], [4.165, 9.012, 12.754], [3.131, 1.3, 10.822], [4.703, 8.055, 11.617], [1.43, 6.865, 7.342], [9.15, 0.397, 11.214], [1.761, 5.754, 6.191], [8.448, 5.434, 13.082], [0.49, 3.97, 10.194], [8.563, 4.352, 5.358], [4.006, 6.546, 11.966], [5.712, 1.647, 7.742], [4.288, 8.387, 10.056], [5.797, 2.002, 6.172], [6.295, 8.041, 11.745], [2.737, 7.598, 7.972], [9.898, 2.016, 5.663], [8.248, 3.2, 20.882], [9.722, 10.198, 22.266], [2.128, 9.863, 16.89], [9.724, 3.199, 22.266], [1.884, 8.448, 21.163], [9.95, 8.423, 19.052], [0.518, 4.947, 22.634], [2.998, 6.698, 20.879], [6.722, 1.492, 18.905], [5.719, 6.7, 20.685], [8.577, 1.45, 22.695], [3.325, 4.949, 22.693], [8.246, 6.702, 20.883], [4.48, 3.62, 13.979], [3.719, 6.792, 18.852], [1.711, 8.036, 15.6], [0.517, 8.449, 22.637], [1.797, 6.086, 14.952], [5.718, 10.199, 20.685], [5.924, 10.033, 18.522], [4.703, 8.391, 18.519], [0.506, 6.743, 18.537], [0.471, 3.198, 20.678], [5.766, 1.448, 22.642], [3.0, 3.199, 20.878], [8.577, 8.451, 22.695], [4.472, 3.198, 22.269], [6.594, 2.613, 12.753], [7.135, 1.45, 21.17], [3.324, 1.45, 22.692], [8.812, 8.766, 14.407], [9.524, 5.718, 17.825], [7.136, 4.95, 21.169], [6.151, 9.111, 14.739], [7.801, 5.27, 16.991], [0.868, 10.068, 18.574], [0.468, 10.198, 20.68], [7.128, 4.822, 18.852], [0.469, 6.699, 20.68], [8.578, 4.951, 22.694], [8.674, 8.64, 17.518], [7.133, 8.45, 21.172], [1.887, 4.947, 21.163], [1.607, 1.444, 18.965], [0.658, 4.878, 13.829], [3.09, 2.273, 13.603], [1.736, 5.156, 19.119], [4.468, 10.198, 22.27], [2.001, 8.263, 19.105], [7.33, 10.062, 16.887], [9.713, 0.761, 14.672], [5.684, 3.344, 18.49], [1.886, 1.449, 21.162], [9.722, 6.699, 22.266], [7.64, 7.246, 16.279], [5.766, 4.948, 22.639], [4.902, 10.479, 16.767], [4.469, 6.697, 22.269], [5.721, 3.198, 20.684], [6.404, 3.272, 14.742], [0.123, 7.948, 16.706], [3.586, 8.856, 15.22], [3.324, 8.449, 22.691], [7.285, 8.638, 19.008], [0.517, 1.45, 22.634], [9.773, 0.004, 17.546], [2.097, 3.955, 16.606], [2.514, 6.692, 17.16], [2.501, 3.298, 18.389], [2.996, 10.199, 20.879], [8.246, 10.2, 20.882], [5.765, 8.449, 22.644], [8.294, 3.604, 15.882], [4.089, 2.231, 18.129], [3.237, 0.981, 15.052], [1.364, 10.09, 12.666], [1.358, 3.071, 13.767], [6.629, 1.401, 15.302], [5.947, 4.136, 16.586], [7.448, 8.29, 14.993], [6.238, 10.392, 15.716], [9.422, 5.706, 14.339], [4.763, 8.926, 14.145], [2.3, 5.393, 16.28], [8.597, 1.436, 16.327], [4.208, 4.809, 18.74], [5.43, 4.154, 11.767], [6.905, 1.538, 11.744], [9.566, 1.953, 10.951]]}, "structure_after_r2SCAN": {"cell_angstrom": [10.5, 10.5, 28.0], "elements": "O O O Si O Si Si Si Si O O O Si O O Si O O Si O Si O O Si O Si O Si O Si O O O O O Si O O Si O Si O O O O O O Si O O O O O O O Si O Si Si Si Si O Si O O O O O Si O O O O Hf O Hf Hf O O O O O O O O O Hf Hf O O O Hf O Hf O O O O Hf O Hf O O O Hf O Hf Hf O O O O Hf Hf Hf O Hf Hf O Hf O O O Hf Hf Hf O O O Hf O Hf O O O O O O O O Hf O O O O O O Be O O O Be Be O Be Be Y O Y Be O", "tags": "10100111100101111100001100001000111111010101001000010001111010110101010022122122122221112121112222212211211121221221111211112212122111212111122211111111111111111", "positions_angstrom": [[2.81, 5.224, 10.186], [8.64, 5.703, 7.585], [2.064, 9.75, 9.184], [5.654, 4.928, 6.775], [6.681, 10.021, 8.885], [5.852, 0.931, 9.204], [9.623, 3.599, 10.86], [2.555, 6.343, 11.337], [1.547, 4.761, 9.264], [6.353, 4.644, 8.222], [8.553, 8.902, 7.467], [9.185, 10.107, 9.803], [1.719, 0.686, 8.566], [7.809, 0.368, 11.987], [8.557, 6.708, 11.933], [3.631, 10.485, 16.03], [4.348, 0.677, 9.908], [10.329, 10.299, 12.236], [2.967, 1.622, 5.997], [2.766, 3.223, 5.686], [8.082, 9.222, 8.964], [2.188, 3.916, 8.055], [7.914, 7.778, 9.646], [9.949, 10.02, 13.925], [8.873, 7.211, 5.438], [7.969, 4.474, 8.432], [9.904, 9.843, 5.426], [2.728, 4.519, 6.64], [9.478, 4.279, 12.359], [0.227, 0.651, 5.967], [0.451, 7.987, 6.808], [4.494, 1.259, 5.504], [7.056, 5.13, 13.476], [1.073, 9.451, 14.001], [8.475, 4.273, 9.941], [2.819, 8.365, 9.4], [1.836, 1.632, 9.872], [6.435, 5.748, 10.629], [8.563, 2.838, 6.044], [2.543, 0.661, 12.162], [8.208, 5.837, 6.014], [6.518, 1.939, 10.267], [2.876, 1.287, 7.591], [3.731, 2.719, 11.512], [8.455, 3.114, 7.658], [5.592, 3.574, 5.91], [1.446, 5.826, 12.337], [9.53, 8.482, 6.254], [0.432, 0.506, 7.583], [6.58, 5.996, 5.967], [1.726, 0.815, 5.305], [1.977, 7.682, 10.628], [4.114, 5.325, 6.901], [0.811, 6.047, 8.594], [7.326, 1.817, 5.629], [7.31, 7.032, 10.936], [4.253, 9.102, 12.709], [3.168, 1.374, 10.793], [4.752, 8.105, 11.588], [1.43, 6.865, 7.342], [9.168, 0.447, 11.194], [1.761, 5.754, 6.191], [8.545, 5.532, 13.031], [0.533, 3.988, 10.211], [8.563, 4.352, 5.358], [4.044, 6.61, 11.951], [5.712, 1.647, 7.742], [4.312, 8.412, 10.029], [5.797, 2.002, 6.172], [6.346, 8.076, 11.714], [2.737, 7.598, 7.972], [9.898, 2.016, 5.663], [8.453, 3.486, 20.819], [9.926, 10.486, 22.204], [2.277, 10.106, 16.838], [9.928, 3.486, 22.204], [2.089, 8.735, 21.1], [10.119, 8.674, 18.999], [0.722, 5.234, 22.571], [3.202, 6.985, 20.816], [6.923, 1.77, 18.824], [5.923, 6.987, 20.622], [8.781, 1.737, 22.632], [3.53, 5.236, 22.63], [8.451, 6.989, 20.82], [4.57, 3.766, 13.9], [3.893, 7.063, 18.79], [1.862, 8.257, 15.564], [0.722, 8.736, 22.574], [1.9, 6.31, 14.91], [5.922, 10.486, 20.623], [6.103, 10.305, 18.464], [4.887, 8.659, 18.482], [0.671, 6.995, 18.485], [0.676, 3.485, 20.616], [5.97, 1.735, 22.579], [3.204, 3.486, 20.815], [8.782, 8.738, 22.632], [4.676, 3.484, 22.206], [6.693, 2.721, 12.712], [7.339, 1.737, 21.108], [3.529, 1.736, 22.629], [8.919, 8.92, 14.385], [9.757, 5.909, 17.703], [7.341, 5.237, 21.106], [6.27, 9.323, 14.69], [7.999, 5.5, 16.902], [1.038, 10.336, 18.523], [0.673, 10.484, 20.617], [7.345, 5.083, 18.766], [0.674, 6.986, 20.617], [8.782, 5.238, 22.631], [8.848, 8.9, 17.466], [7.337, 8.737, 21.109], [2.091, 5.234, 21.1], [1.815, 1.71, 18.906], [0.745, 5.018, 13.925], [3.167, 2.427, 13.539], [1.943, 5.444, 19.058], [4.673, 10.485, 22.207], [2.178, 8.53, 19.038], [7.484, 10.286, 16.809], [9.818, 0.929, 14.624], [5.875, 3.618, 18.431], [2.09, 1.736, 21.1], [9.927, 6.986, 22.203], [7.774, 7.476, 16.265], [5.971, 5.235, 22.576], [5.052, 10.712, 16.718], [4.674, 6.984, 22.206], [5.925, 3.485, 20.622], [6.499, 3.462, 14.697], [0.276, 8.198, 16.662], [3.734, 9.066, 15.18], [3.529, 8.736, 22.628], [7.474, 8.934, 18.961], [0.721, 1.737, 22.571], [9.932, 0.26, 17.51], [2.227, 4.213, 16.558], [2.694, 6.943, 17.087], [2.687, 3.565, 18.341], [3.201, 10.486, 20.816], [8.45, 10.487, 20.819], [5.969, 8.736, 22.581], [8.44, 3.804, 15.787], [4.279, 2.522, 18.025], [3.4, 1.164, 14.98], [1.425, 10.215, 12.625], [1.448, 3.215, 13.769], [6.755, 1.611, 15.266], [6.118, 4.4, 16.517], [7.555, 8.494, 14.982], [6.376, 10.608, 15.662], [9.49, 5.875, 14.292], [4.89, 9.106, 14.09], [2.451, 5.651, 16.23], [8.735, 1.663, 16.294], [4.404, 5.083, 18.699], [5.501, 4.199, 11.707], [6.967, 1.609, 11.734], [9.578, 2.0, 10.927]]}, "run_times": ["melt and quench of 2 cells with the learned potential PET-MAD, 64 runs (161 atoms): 2,073 to 7,025 s each on 4 vCPUs (AMD EPYC, Intel Xeon).", "r²SCAN relaxation, 128 runs (161 atoms): 112 to 794 s each on 16 vCPUs (AMD EPYC, Intel Xeon).", "HSE06 single point, 4 runs (161 atoms): 350 to 705 s each on 16 vCPUs (AMD EPYC, Intel Xeon)."]}